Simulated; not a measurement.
{"material": "amorphous Hf₅₄Sc₂₅La₂₁ oxide", "nominal_atomic_percent": {"Hf": 19.49, "La": 7.58, "O": 63.9, "Sc": 9.03}, "how_its_cells_were_made": "The learned potential PET-MAD-S 1.6 cooled 6 melts of about 97 atoms (starting temperature 4200 to 4400 K) at 91 to 280 K/ps, with its pressure corrected to DFT's, to 45% of their starting temperature, and then to 300 K in a few ps. VASP, in r²SCAN+rVV10 without spin, then relaxed each glass's atoms and volume at 0 K. Springs kept the hot anions from pairing. So fast a quench leaves more disorder than a real glass has, and the composition may really crystallise or unmix.", "cell": "Number 2 of 6. One cell's values scatter about the glass's.", "atoms_in_the_cell": {"Hf": 19, "La": 8, "O": 62, "Sc": 8}, "structure": {"method": "A learned potential's quench, last relaxed in r²SCAN+rVV10 by our DFT code.", "cubic_cell_side_angstrom": 10.796, "positions_angstrom": {"Hf": [[0.34, 7.13, 7.13], [0.6, 1.63, 5.67], [7.56, 7.89, 5.35], [7.59, 6.56, 8.22], [5.37, 10.3, 5.57], [1.21, 7.85, 10.01], [3.66, 10.64, 10.47], [2.64, 5.82, 1.42], [8.34, 3.12, 10.33], [5.32, 4.8, 5.74], [1.75, 4.52, 4.81], [4.89, 7.36, 0.14], [8.78, 4.72, 5.17], [4.33, 7.67, 7.78], [1.95, 2.43, 0.03], [7.12, 5.67, 2.29], [0.88, 10.25, 1.5], [8.78, 10.61, 3.7], [6.74, 0.84, 0.94]], "La": [[2.93, 8.06, 4.45], [3.52, 1.58, 3.48], [7.8, 1.61, 6.59], [5.16, 3.97, 10.0], [10.53, 7.11, 3.14], [3.51, 2.17, 7.42], [10.14, 2.9, 2.45], [10.72, 3.89, 8.14]], "O": [[2.52, 0.77, 1.39], [8.38, 4.86, 8.99], [5.15, 10.3, 0.97], [2.16, 3.86, 1.38], [5.64, 6.42, 9.11], [3.0, 0.16, 8.61], [2.03, 3.38, 9.13], [0.81, 8.76, 5.95], [6.5, 7.59, 1.38], [9.7, 3.0, 5.97], [0.4, 0.64, 7.53], [2.18, 9.39, 0.06], [4.34, 6.46, 6.24], [3.85, 1.93, 10.31], [2.41, 0.69, 5.76], [4.81, 8.96, 9.53], [8.49, 1.86, 1.09], [9.21, 2.14, 8.81], [8.22, 4.1, 3.1], [7.15, 5.98, 6.27], [3.93, 7.79, 1.95], [5.75, 0.36, 7.46], [5.81, 4.94, 3.65], [10.38, 0.45, 2.66], [1.6, 6.16, 5.93], [5.8, 8.31, 4.46], [10.6, 4.86, 4.02], [8.97, 7.83, 6.99], [10.34, 9.06, 0.49], [7.46, 10.0, 2.26], [9.24, 8.74, 4.44], [1.26, 2.56, 3.95], [10.13, 3.97, 0.18], [4.19, 10.14, 3.82], [2.23, 5.99, 3.36], [5.41, 1.45, 5.01], [0.19, 9.1, 8.53], [1.29, 8.94, 2.92], [7.6, 10.23, 10.41], [6.38, 8.28, 7.34], [8.32, 7.51, 9.8], [9.84, 0.41, 5.36], [7.08, 3.6, 5.57], [8.54, 10.49, 7.93], [8.91, 6.71, 1.53], [5.6, 2.02, 2.15], [3.85, 9.18, 6.49], [1.49, 3.3, 6.49], [0.13, 6.32, 9.04], [7.25, 4.61, 0.57], [0.42, 1.09, 10.71], [2.29, 7.84, 8.12], [6.58, 2.09, 10.09], [7.39, 10.12, 5.4], [3.68, 3.8, 4.98], [8.09, 1.63, 3.93], [2.99, 6.81, 10.36], [9.91, 5.57, 6.62], [0.77, 6.55, 0.85], [4.65, 5.45, 0.92], [8.2, 6.47, 4.02], [5.11, 3.86, 7.56]], "Sc": [[10.08, 0.23, 9.21], [6.74, 9.87, 8.61], [9.61, 5.91, 10.64], [8.3, 8.65, 0.66], [5.46, 9.05, 2.57], [6.6, 2.86, 3.66], [1.94, 9.92, 7.32], [9.81, 9.66, 6.59]]}}, "density": {"method": "The volume that VASP's r²SCAN+rVV10 gave after the learned potential's quench.", "known_error": "It was 4% from the measured density (root mean square) in 45 oxide glasses and dense films.", "g_per_cm3": 7.73}, "thermal_conductivity": {"method": "Calculated by the harmonic theory of Allen and Feldman, in r²SCAN+rVV10 without spin, by our plane-wave PAW DFT code. That relaxed the cell's atoms again at its volume, to 0.003 eV/Å, and found its force constants by perturbation theory, at 500 eV and Γ. They were interpolated to 4×4×4 wavevectors, with the long-ranged forces of the Born charges. A mode's diffusivity sums its couplings to the others by the heat flux, and we gave that sum's delta function a Gaussian's standard deviation of 1.1 meV, which is four spacings of the lower half of the modes. The modes have Bose–Einstein statistics, and the structure is frozen at every temperature. Anharmonicity, the long free paths of sound waves, any electrons' heat and a film's interfaces are left out.", "known_error": "It usually reads low, and it failed its check on films. For about 55 bulk oxide glasses at room temperature, it gave a median 0.8 of the measured value, and 0.65 to 1.1 for eight in ten. About a quarter of those were measured as diffusivities, which we multiplied by our own heat capacities. For 19 oxide and nitride films the median was 0.8 too, but that range was 0.5 to 1.6, and it predicted the changes between one laboratory's films no better than assuming none. In–Zn and In–Ga–Zn oxides read 0.45 to 0.75, and no oxide of Hf or Zr could be checked. Other temperatures are nearly unchecked, and the cold values can be much lower still, as Si₃N₄'s was at 100 K.", "cautions": ["Some of these results are doubtful; see the notes after them."], "at_300_k_w_per_m_k": 0.828, "along_x_y_and_z_at_300_k_w_per_m_k": [0.831, 0.831, 0.821], "by_temperature_w_per_m_k": {"100 K": 0.407, "150 K": 0.568, "200 K": 0.687, "250 K": 0.77, "300 K": 0.828, "400 K": 0.898, "500 K": 0.937, "600 K": 0.96}, "notes_on_the_results": {"cautions": ["In this cell, the Bragg reflections are near or over our limit for a glass, so there may be some crystalline order."]}}, "dielectric_response": {"method": "Perturbation theory in r²SCAN+rVV10 by our DFT code, on a shifted 2×2×2 mesh, with the ions' part from the harmonic modes at Γ. One soft mode can dominate that part in a cell.", "known_error": "These weren't themselves checked against measurements. In 356 oxide cells both constants were a median 2% above those of a method in VASP, whose static constant erred by about 25% against measured oxides. That one was 1.6 to 1.8 times too high for five of nine films with much La or Zr, and only 0.4 to 0.6 of the four highest measured constants, those of Nb₂O₅, SrTa₂O₆, LaLuO₃ and a bismuth borate.", "electronic_dielectric_constant": 4.41, "static_dielectric_constant": 23.9, "mean_born_charges_e": {"Hf": 4.99, "La": 4.26, "O": -2.57, "Sc": 3.77}}, "notes_on_the_results": {"remarks": ["1 of the 6 melts showed Bragg peaks at first, and ended amorphous only when cooled again, faster."]}, "run_times": ["r²SCAN+rVV10 relaxation, perturbation theory with a field and Allen–Feldman sums in our DFT code (97 atoms): 855 s on 16 vCPUs (AMD EPYC)."]}